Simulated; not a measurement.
{"property": "capture of carriers at a defect's level", "host": "4H-SiC", "formula": "SiC", "space_group": "P6_3mc", "defect": "Sc on a site of Si next to an interstitial F", "symbol": "Sc_Si–F_i", "level": "(0/-1)", "lies_on": "the quasi-cubic site of Si", "method": "Every value is calculated by DFT, and not measured, in our plane-wave PAW DFT code. Each is under its method's name: the screened hybrid HSE06; DD-r²SCAN, which is r²SCAN with a share of 1/ε∞ = 0.151 of unscreened exact exchange; the middle-range hybrid HISS; or plain r²SCAN, whose gap is too narrow. The cell has 160 sites, on r²SCAN's lattice, with a shifted 2×2×2 k-mesh and smooth cutoffs centred on 510 eV (HSE06 and HISS) and 570 eV (DD-r²SCAN and r²SCAN). Each charge's start came from a search of many sites, shapes and spins in r²SCAN and HSE06, on an earlier build. HSE06 relaxed those starts. To find two states that a downhill path joins, one charge's structure is then given the other charge and relaxed. Each method relaxed both states at those spins, and followed each along the line through the minima, with closed shells kept unpolarised. Lower electronic states were searched for at both minima's structures, and not at the other points. The points take a looser SCF tolerance than the default, which moved a test's energy by under 0.2 meV. Where the carrier leaves its orbital on the defect, the difference of the two curves is extended as a straight line. Levels have Kumagai and Oba's correction (Phys. Rev. B 89, 195205), and count from that method's own band edges. The ions beyond the cell are added, as a second vibration that a point charge displaces, to the relaxation energies, Huang–Rhys factors, light, barriers and cross-sections. Cross-sections follow Alkauskas, Yan and Van de Walle (Phys. Rev. B 90, 075202), on each method's anharmonic curves. All take HSE06's electron–phonon coupling with the bands within 26 meV of the edge, uncorrected for the cell's charge, and a point charge's Sommerfeld factor at HSE06's harmonic mean mass. That analysis is by our own code. There is no spin–orbit coupling, dispersion term, vibrational entropy or narrowing of the gap by vibrations.", "lab_check": {"result": "This kind missed most of the marks that were set before it was compared with measurements. Only its levels passed. The figures are HSE06's, mostly for Si, Ge and GaN, and no gate oxide or silicon nitride was checked.", "levels": "Passed in HSE06 and DD-r²SCAN, and missed in the other two. 55 of 57 were found, and missed by 0.13 eV on average (10% of the gap), and by up to 0.67. DD-r²SCAN's missed by 0.13, HISS's by 0.18 and r²SCAN's by 0.28. Differences within a host missed by 0.14 eV, which is 90% of their mean size, though those over 0.2 eV had the right sign in 93% of pairs. The only three in oxides (Ga₂O₃ and ZnO) were all about 0.4 eV too shallow (34 to 71% of their depth). HSE06's gaps of GaN and AlN are 8% too narrow, and the other hybrids' 5 to 16% too wide. Oxides' gaps may be further off.", "relaxation_energies": "Missed. 20 were too large by 0.17 eV on average (53% of the measured mean), as an offset and not a factor, and the other hybrids' were larger still. In GaN about 0.07 eV of that comes from how the measured ones are defined. Changes within a host were good to 28%, and those over 0.1 eV had the right sign in 96% of pairs. Ten phonon energies were 37% too low, largely as they leave out the ions beyond the cell.", "light": "Missed. All 16 energies were too low, by 0.45 eV on average (17%; DD-r²SCAN's missed by 12% and HISS's by 11%) and by up to 1.3 in ZnO, though changes over 0.2 eV within a host all had the right sign. Ten widths in GaN were within 11% on average, but their order was unreliable.", "cross_sections": "Missed badly. 30 of 44 got a value. The 16 that release under three times their relaxation energy were off by a median factor of 10, and by up to 10⁵. The other 14 were off by a median factor of about 6,000, and by up to 10¹⁰ or more, nearly all too low, as were all 7 at attractive centres.", "barriers": "Missed. The cross-sections' own had a value for only 11, which missed by 0.02 eV on average, or as much as their size. Of the 16 classical barriers on the curves, 8 were under 0.1 eV, and the rest were 0.12 to 2.3 eV. So a high barrier or a small cross-section here doesn't show that the real capture is slow."}, "known_error": "A random sample, of 69 levels of 25 defects, was repeated in HSE06 in a cell about twice as large, at one k-point. In gaps over 2 eV the levels moved by 0.3% of the gap on average, the relaxation energies by 1.5% of their mean and the barriers by 5% of theirs. In narrower gaps those were 1.3%, 7% and 27%, the last mostly in a few cases. Cross-sections typically moved under twofold, but at worst by over 10⁵ (in Ge). By the later, fuller set of those repeats, about one in nine distances between the minima, and one in seven Huang–Rhys factors, moved by 10% or more. Searching 26 crossings in all coordinates changed their barriers by about 20% of their mean, and lowered 5 by over 0.1 eV. In a small cell, VASP's HSE06 repeated 172 sums of the two relaxation energies to 0.3% of their mean in the wider gaps, and to 0.5% in the narrower. In one more it ended in another electronic state, and was 55% higher. A barrier that rests on an extended curve is rough. Searching 61 defects again, with three times the random moves, found a lower state at 7 of their 183 stable charges (4%).", "definitions": "Q is the mass-weighted distance along the straight line from the higher charge's minimum (x = 0) to the lower's (x = 1). A charge's relaxation energy is its energy at the other's structure above its own minimum. Its phonon energy is from the cell's curvature along Q about that minimum, and its Huang–Rhys factor counts the phonons in its relaxation. A barrier on the curves is the least classical energy at which the two states meet, with the carrier at its band's edge. Tunnelling or a crossing off the line can make a real activation energy far lower, and a repulsive centre's field adds to it. Marcus's is (released − λ)²/4λ, for the mean relaxation energy λ, where the two are within twofold. A capture is inverted if it releases more than the final charge's relaxation energy. Light's energies are vertical ones, between the level and that band's edge. They're given where they lie in the gap and both charges keep the carrier on the defect, and don't show that it glows. A width is at half height, for a Gaussian. It takes one vibration along the line for all those in the cell, and so is narrower than they would give wherever soft and stiff ones both take part. A cross-section is for direct capture by many phonons alone, into one final structure, and is the coefficient over √(3kT/m), with the density-of-states mass. It leaves out capture through excited or hydrogen-like states, other vibrations, Auger capture and light, so a real one can be far larger. The carrier is taken to be in its band, though many oxides trap holes by themselves. A host's atom between the sites, with an empty site beside it, has sometimes just swung aside by about 1 Å, with its bonds whole. A small v is a vacancy.", "notes_with_values_in_HSE06_unless_they_name_another_method": ["Some of these results are doubtful; see the notes after them."], "band_gap_eV": {"HSE06": 3.14, "DD-r²SCAN": 3.5, "HISS": 3.68, "r²SCAN": 2.61}, "level_above_valence_band_eV": {"HSE06": 0.6, "DD-r²SCAN": 0.56, "HISS": 0.74, "r²SCAN": 0.08}, "distance_between_the_minima_u½Å": {"HSE06": 3.83, "DD-r²SCAN": 3.61, "HISS": 3.76, "r²SCAN": 3.5}, "longest_move_of_an_atom_Å": {"HSE06": 0.51, "DD-r²SCAN": 0.47, "HISS": 0.51, "r²SCAN": 0.45}, "part_of_each_relaxation_energy_from_ions_beyond_the_cell_eV": 0.09, "states": [{"charge": 0, "net_spin_μB": 0, "structure_in_HSE06": "One C lies between the sites, with 3 Si at 1.78 to 2.00 Å, 1 C at 1.85 Å, 1 F at 2.18 Å and 1 Sc at 2.75 Å. One Sc lies on a 4-fold site of Si, with 1 F at 1.98 Å and 4 C at 2.09 to 2.75 Å. One F lies between the sites, with 2 Si at 1.79 to 2.30 Å, 1 Sc at 1.98 Å and 2 C at 2.18 to 2.31 Å. A 4-fold site of C is empty, 1.01 Å from the C, 1.78 Å from the Sc and 1.45 Å from the F.", "relaxation_energy_eV": {"HSE06": 0.67, "DD-r²SCAN": 0.57, "HISS": 0.96, "r²SCAN": 0.14}, "phonon_energy_meV": {"HSE06": 33, "DD-r²SCAN": 31, "HISS": 35, "r²SCAN": 26}, "Huang_Rhys_factor": {"HSE06": 18.0, "DD-r²SCAN": 16.0, "HISS": 25.0, "r²SCAN": 2.5}}, {"charge": -1, "net_spin_μB": 1, "structure_in_HSE06": "One Sc lies on a 4-fold site of Si, with 1 F at 2.11 Å and 4 C at 2.12 to 2.24 Å. One F lies between the sites, with 3 Si at 1.88 to 2.15 Å, 1 Sc at 2.11 Å and 5 C at 2.21 to 2.44 Å. Those two atoms are 2.11 Å apart.", "relaxation_is_a_rough_one_from_an_extended_curve_in": "DD-r²SCAN and r²SCAN", "relaxation_energy_eV": {"HSE06": 2.67, "DD-r²SCAN": 2.69, "HISS": 2.99, "r²SCAN": 2.14}, "phonon_energy_meV": {"HSE06": 45, "DD-r²SCAN": 46, "HISS": 50, "r²SCAN": 39}, "Huang_Rhys_factor": {"HSE06": 57.0, "DD-r²SCAN": 57.0, "HISS": 59.0, "r²SCAN": 53.0}}], "electron_capture": {"reaction": "Sc_Si–F_i(0) + e⁻ → Sc_Si–F_i(-1)", "centre": "neutral", "energy_released_eV": {"HSE06": 2.54, "DD-r²SCAN": 2.94, "HISS": 2.95, "r²SCAN": 2.53}, "barrier_rests_on_an_extended_curve_in": "HSE06, DD-r²SCAN, HISS and r²SCAN", "barrier_on_the_curves_eV": {"HSE06": 0.01, "DD-r²SCAN": 0.0, "HISS": 0.0, "r²SCAN": "0.0 to 0.1, by where the extension begins"}, "no_cross_section": "No usable electron–phonon coupling was obtained."}, "hole_capture": {"reaction": "Sc_Si–F_i(-1) + h⁺ → Sc_Si–F_i(0)", "centre": "attractive", "energy_released_eV": {"HSE06": 0.6, "DD-r²SCAN": 0.56, "HISS": 0.74, "r²SCAN": 0.08}, "barrier_on_the_curves_eV": {"HSE06": 0.01, "DD-r²SCAN": 0.0, "HISS": 0.06, "r²SCAN": 0.01}, "doubts_on_the_cross_section": "The coupling was taken at a minimum beyond the stretch over which the curves follow one orbital, so it may be another orbital's. A value over 2.6e-14 cm² passes what s-wave scattering allows at 300 K, so it only shows that the capture is very fast.", "direct_multiphonon_cross_section_at_300_K_cm²": {"HSE06": 1.3e-12, "DD-r²SCAN": 5.2e-13, "HISS": 1.2e-13, "r²SCAN": 2.2e-13}, "its_range_among_the_hybrids_in_decades": 1.0, "in_HSE06": {"coupling_eV_per_u½Å": 0.029, "coupling_taken_at": "Sc_Si–F_i(0)", "Sommerfeld_factor_at_300_K": 13.0, "coefficient_at_300_K_cm³_per_s": 1.2e-05, "cross_section_cm²": {"150 K": 2.5e-12, "450 K": 8.9e-13}, "its_activation_energy_near_300_K_eV": -0.02}}, "agreement_between_methods": {"the_level_lies": {"in the gap's lower half": "HSE06, DD-r²SCAN, HISS and r²SCAN"}, "the_lower_barrier_on_the_curves_is": {"neither, within 0.05 eV or both too high": "HSE06 and DD-r²SCAN", "the electron's": "HISS"}, "the_electron's_capture_is": {"not inverted": "HSE06 and HISS", "inverted": "DD-r²SCAN and r²SCAN"}, "the_hole's_capture_is": {"not inverted": "HSE06, DD-r²SCAN, HISS and r²SCAN"}, "range_of_λ_among_the_hybrids_as_percent_of_its_mean": 20}, "atoms_in_HSE06": {"orbital_that_takes_the_carrier": "By Löwdin's projections at x = 0.4 and one k-point, which can make like atoms differ, it has 43% on C1 (mostly p), 17% on C2 (mostly p), 8% on Sc1 (mostly d) and 8% on Si6 (mostly p), and 6% on the half of the atoms that is furthest from the defect.", "columns": "atom | place at x = 0, in Å from the defect's middle | move to x = 1, in Å | moments at x = 0 and 1, in μB | Bader charges likewise", "nearest_atoms": ["Sc1 | 1.27 0.47 0.64 | -0.05 0.09 -0.09 | 0.00 0.12 | 1.83 1.81", "F1 | -0.15 0.90 -0.67 | 0.05 0.37 -0.27 | 0.00 0.02 | -0.91 -0.94", "C1 | -0.91 -1.04 -0.06 | 0.32 0.39 0.07 | 0.00 0.47 | -1.96 -2.28", "Si1 | -0.04 -2.29 0.87 | -0.19 0.03 -0.10 | 0.00 0.05 | 2.82 2.88", "Si2 | -0.32 -0.42 -1.86 | 0.06 0.07 0.00 | 0.00 0.03 | 2.90 2.88", "C2 | -1.72 -2.70 0.01 | -0.07 -0.36 0.08 | 0.00 0.07 | -2.29 -2.80", "Si3 | -1.94 0.46 0.71 | 0.08 0.08 0.03 | 0.00 0.03 | 2.82 2.83", "C3 | 3.04 -0.44 0.01 | -0.03 0.02 0.00 | 0.00 0.00 | -2.75 -2.75", "C4 | 1.32 0.54 2.76 | -0.01 0.01 -0.05 | 0.00 0.00 | -2.77 -2.76", "C5 | 1.39 2.52 0.06 | 0.03 0.09 0.00 | 0.00 0.02 | -2.68 -2.67", "C6 | -1.81 2.30 0.11 | 0.00 0.05 0.01 | 0.00 0.00 | -2.77 -2.78", "Si4 | 1.34 2.33 -1.80 | -0.01 0.03 0.00 | 0.00 0.00 | 2.84 2.87", "C7 | 1.34 0.49 -2.45 | 0.06 0.01 -0.03 | 0.00 0.01 | -2.78 -2.78", "Si5 | -1.77 2.31 -1.80 | 0.02 0.01 0.00 | 0.00 0.00 | 2.85 2.85", "Si6 | -1.71 -4.75 0.73 | -0.05 -0.07 -0.02 | 0.00 0.02 | 2.75 2.87"]}, "curves_in_HSE06": {"columns": "x | Q in u½Å | the cell's energy in eV above its own minimum, of Sc_Si–F_i(0) | of Sc_Si–F_i(-1). Brackets mark a point that the curve leaves out, as one charge's electrons are changing their state there or before it, and a dash one that wasn't obtained.", "points": ["-0.71 | -2.70 | 2.707 | –", "-0.59 | -2.25 | 1.492 | –", "-0.44 | -1.70 | 0.656 | –", "-0.32 | -1.21 | 0.275 | (3.008)", "0.00 | 0.00 | 0.000 | (2.579)", "0.20 | 0.77 | 0.061 | 1.884", "0.40 | 1.53 | 0.204 | 1.134", "0.60 | 2.30 | 0.374 | 0.528", "0.80 | 3.06 | 0.498 | 0.138", "1.00 | 3.83 | 0.579 | 0.000", "1.20 | 4.61 | 0.763 | 0.158", "1.39 | 5.34 | 1.200 | 0.610", "1.59 | 6.09 | 2.074 | 1.452", "1.76 | 6.75 | (3.312) | 2.663"]}, "host_crystal": {"primitive_cell_Å": ["3.0779 0.0000 0.0000", "-1.5390 2.6655 0.0000", "0.0000 0.0000 10.0772"], "supercell_matrix": [[0, 4, 0], [2, -1, -1], [-5, -2, 0]], "nearest_image_Å": 12.3, "means_over_directions_in_r²SCAN": {"optical_permittivity": 6.64, "static_permittivity": 10.0, "mean_longitudinal_optical_phonon_meV": 121}, "masses_of_one_band_and_valley_in_HSE06": {"electron": {"density_of_states": 0.35, "harmonic_mean": 0.34}, "hole": {"density_of_states": 1.6, "harmonic_mean": 0.68}}}, "notes_on_the_results": {"notes_with_values_in_HSE06_unless_they_name_another_method": ["This Sc_Si–F_i(0) lies 1.35 eV above the lowest that was found at that charge, and so is metastable. The level between the two charges' lowest states is at 1.95 eV from the valence band's edge.", "At the other charge's structure Sc_Si–F_i(0) has a lower electronic state than the one whose values are given: by 0.30 eV in HSE06 (net spin 0 μB), 0.38 eV in DD-r²SCAN (net spin 0 μB), 0.61 eV in HISS (net spin 0 μB) and 0.13 eV in r²SCAN (net spin 0 μB).", "Sc_Si–F_i(-1) is never the lowest charge (a negative U), by at least 0.36 eV: 0 and -2 are equal at 1.60 eV from the valence band's edge.", "In HSE06 the carrier changes its orbital on the defect between the minima. The curves keep to one orbital, so barriers beyond that change are less sure.", "In HISS the curves leave out one or more points at or between the minima, from where the energy or slope breaks from their trend, so barriers beyond that are less sure."]}, "run_times": ["HSE06 relaxation and search for lower electronic states in our DFT code, 4 runs (161 atoms): 33 to 47 s each on one H100.", "HSE06 in our DFT code: both charges' relaxations, the points of both curves, and the searches for lower electronic states (161 atoms): 239 s on one H100.", "HSE06 relaxation of the perfect supercell, and band edges in the primitive cell, in our DFT code (160 atoms): 17 s on one H200.", "HSE06 electron–phonon couplings with the band edges in our DFT code (161 atoms): 88 s on one H100.", "DD-r²SCAN in our DFT code: both charges' relaxations, the points of both curves, and the searches for lower electronic states (161 atoms): 313 s on one H100.", "DD-r²SCAN relaxation of the perfect supercell, and band edges in the primitive cell, in our DFT code (160 atoms): 17 s on one H200.", "HISS in our DFT code: both charges' relaxations, the points of both curves, and the searches for lower electronic states (161 atoms): 407 s on one H100.", "HISS relaxation of the perfect supercell, and band edges in the primitive cell, in our DFT code (160 atoms): 24 s on one H200.", "r²SCAN in our DFT code: both charges' relaxations, the points of both curves, and the searches for lower electronic states (161 atoms): 1,793 s on 32 vCPUs (AMD EPYC 9755).", "r²SCAN relaxation of the perfect supercell, and band edges in the primitive cell, in our DFT code (160 atoms): 28 s on 32 vCPUs (AMD EPYC)."]}